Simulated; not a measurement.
{"formula": "ZnAl2Se4", "space_group": "I-4", "property": "point defect", "of": {"defect": "Se on Al's site", "site": ["Al", "2b", 0, 0, 0.5]}, "method": {"name": "r²SCAN supercell at one k-point, searched from several starting structures in PBEsol, corrected for its size, and set against HSE06's band edges", "program": "VASP 6.6.1, with our DFT code for the band edges and the permittivity, and pydefect 0.10.1 for the correction"}, "notes": ["The remaining notes are on the crystal's structure and ground state.", "The gap in r²SCAN is typically 20 to 30% too narrow, by our tests."], "caution": "Some of these results are doubtful; see the notes after them.", "values": {"host_band_gap_eV": 3.3, "stable_charges": [1, 0, -1, -2, -3], "further_charges_may_be_stable": true, "transition_levels": [{"charges": "+1/0", "above_valence_band_eV": 1.15, "below_conduction_band_eV": 2.15}, {"charges": "0/-1", "above_valence_band_eV": 1.77, "below_conduction_band_eV": 1.53}, {"charges": "-1/-2", "above_valence_band_eV": 2.7, "below_conduction_band_eV": 0.6}, {"charges": "-2/-3", "above_valence_band_eV": 2.86, "below_conduction_band_eV": 0.44}], "formation_energy_with_fermi_level_at_valence_band_top_eV": {"+1": 0.62, "0": 1.77, "-1": 3.54, "-2": 6.23, "-3": 9.09}, "formation_energy_with_fermi_level_in_mid_gap_eV": 1.77, "growth_for_these_energies": {"favours_the_defect": "most", "chemical_potentials_from_elements_at_0_K_eV": {"Se": 0.0, "Al": -2.62}, "in_equilibrium_with": ["elemental Se", "solid ZnSe from the Materials Project"]}, "opposite_growth": {"chemical_potentials_from_elements_at_0_K_eV": {"Se": -1.74, "Al": 0.0}, "in_equilibrium_with": ["elemental Al", "elemental Zn"], "adds_to_formation_energy_eV": 4.35}, "unpaired_electrons": {"+1": 0, "0": 1, "-1": 0, "-2": 1, "-3": 0}, "capture_of_a_carrier": {"charge_before": -1, "captures": "hole", "zero_phonon_line_eV": 1.77, "relaxation_energy_eV": 0.47, "mean_phonon_energy_meV": 22, "huang_rhys_factor": null, "classical_barrier_to_nonradiative_capture_eV": 0.91, "emission_peak_if_radiative_eV": 1.3, "emission_width_at_300_K_eV": 0.38}}, "structure": {"cell": {"a": 5.571, "c": 10.909}, "sites": [["Zn", "2a", 0, 0, 0], ["Al", "2b", 0, 0, 0.5], ["Al", "2c", 0, 0.5, 0.25], ["Se", "8g", 0.2385, 0.2511, 0.6313]], "relaxed_in": "r²SCAN", "starting_structure": "a measured one from the Crystallography Open Database"}, "ground_state": {"method": "r²SCAN", "program": "our DFT code", "energy_above_hull_meV_per_atom": 0, "magnetic_order": "none"}, "notes_on_the_results": {"notes": ["Charges from +3 to −3 were calculated, in a supercell of 56 atoms whose images lie 11.1 Å apart. There, at one mean-value k-point, away from Γ, VASP relaxed 22 defect structures with PBEsol, and then, with r²SCAN, the best at each charge that the defect held. A relaxation stops, often at its first step in the second functional, once it is predicted to gain under 4 meV more in the first or 8 meV in the second, and that gain is counted. One that runs out of steps may have up to 50 meV left. The size correction (after Kumagai and Oba) uses a static permittivity of 8.3 to 8.4 by axis. Of two sites it is on the one that is lowest at a charge of +3, by 0.14 eV in PBEsol. Its other charges were started only there, and on another site its levels may differ.", "Aligned by the mean electrostatic potential, HSE06's valence-band top lies 0.33 eV below r²SCAN's, and its conduction-band bottom 0.10 eV above r²SCAN's, whose gap is 2.87 eV with the supercell's settings. Unless it is said below, a deep level stays put while those edges move, so its depth changes by that edge's shift.", "At a charge of +3, it has 3 Se at 2.43 Å, where Al had 4 Se at 2.40 Å (of which 1 Se is now 3.23 Å away), and one Se atom has moved 0.9 Å away from the defect's site, and two Se have formed a bond of 2.43 Å. At a charge of +1, it has 4 Se at 2.54 to 2.62 Å, where Al had 4 Se at 2.40 Å. At a charge of 0, with one unpaired electron and 85% of the atoms' spin on two Se, it has 4 Se at 2.56 to 3.05 Å, where Al had 4 Se at 2.40 Å, and lies 0.6 Å off the site. At a charge of −1, it has 3 Se at 2.52 to 2.61 Å, where Al had 4 Se at 2.40 Å (of which 1 Se is now 3.40 Å away), and lies 0.9 Å off the site. At a charge of −2, with one unpaired electron and 75% of the atoms' spin on two Se, it has 2 Se at 2.46 to 2.65 Å and 1 Al at 2.62 Å, where Al had 4 Se at 2.40 Å (of which 2 Se are now 3.01 to 3.42 Å away), and lies 1.1 Å off the site, and one Se atom has moved 0.7 Å away from the defect's site.", "At a charge of −1 the defect can capture a hole from the valence-band top, which frees 1.77 eV. The atoms then move, by 11.3 amu^½ Å in mass-weighted distance, and give 0.47 eV to phonons, so the emission peaks at 1.30 eV. Of that relaxation, 0.09 eV is the correction for the cell's size, mostly for the ions' polarisation beyond it. The motion and its forces are only those within the cell. By the forces that set off that motion, the phonons' mean energy is 22 meV, and so the Huang–Rhys factor is 22. That makes the band 0.24 eV wide at half its height in the cold, and 0.38 eV at 300 K. The two states' parabolas cross 0.91 eV up, which is the classical barrier to capture without light. Any error in HSE06's gap passes into these energies. Stiff modes rule the phonons' mean energy, and far softer ones the atoms' motion, so that Huang–Rhys factor can't be trusted. The hole is taken from its band's edge, though by this method it first traps itself in this crystal, by 0.16 eV, which would lower the zero-phonon line by as much. In our tests in GaN, this method's emission peaks were 0.15 to 0.9 eV too low.", "At a charge of +3, but for the move of the valence-band top to HSE06's, holes are bound hardly more deeply than in the perfect crystal, if at all, and may lie on the host. So that charge isn't counted. Whether a charge more positive than +1 is stable isn't known, since that turns on an energy that this method can't give.", "These numbers aren't settled, and are only for information. With the Fermi level at the valence-band top, the formation energy came out at 0.51 eV at a charge of +3 and 0.87 eV at +2. Counted from the valence-band top, the runs put the level (+3/+1) at 0.06 eV.", "With the Fermi level less than 0.27 eV below the conduction-band bottom its energy is below zero, so it would form until it had pushed the Fermi level back.", "The size correction reaches 1.8 eV, so the energy at a charge of −3 is less sure. The charge −2 is stable by only 0.08 eV, which is within this method's error, so it may not be stable at all. Its structure at a charge of −3 isn't described here, and may differ by bonds that are broken or made. Only the nearest neighbours are listed, so longer bonds may be left out. HSE06 often makes so wide a gap too narrow, by a few tenths of an eV or, in the widest, by over 2 eV, so levels may lie further from one edge or both than is given, and one just inside the true gap may be missed. The edges' error also passes into the formation energies of charged states, and of those with a shallow or localised carrier.", "The remaining notes are on the crystal's structure and ground state.", "Only estimates put some other structures of this formula higher, so one may still be lower. They rest partly on a stored DFT result in our DFT code's r²SCAN+rVV10, shifted by a fit to the scale of our DFT code's r²SCAN, and partly on a structure that a learned potential relaxed, and DFT didn't."], "on_the_method": {"known_error": "This sort of defect wasn't checked systematically, but donors' levels deeper than 0.1 eV were 0.4 eV from measured ones on average, and anion vacancies' 0.6 eV; formation energies were 0.5 eV off for Schottky and Frenkel pairs, nearly all in halides, and a like calculation of neutral oxygen vacancies was 0.8 eV off."}}, "run_times": {"this_property": ["Our DFT code, r²SCAN single point (7 atoms, 4×4×4 k-mesh): 7 s on 4 vCPUs (Intel Xeon 6975P-C).", "Our DFT code, HSE06 single point with band energies (7 atoms, 4×4×4 k-mesh, bands at 2 k-points): 39 s on 16 vCPUs (Intel Xeon).", "Our DFT code, r²SCAN single point with band energies (7 atoms, 128 k-points, bands at 4 k-points): 8 s on 4 vCPUs (Intel Xeon 6975P-C).", "Our DFT code, r²SCAN DFPT Γ-point phonons, permittivity and Born charges with their ground state (7 atoms, 5×5×5 k-mesh, further k-points of its own for the field's response): 28 s on 16 vCPUs (AMD EPYC).", "pydefect, finite-size charge corrections, 26 runs: 1 to 3 s each on 4 vCPUs, summing to 52 s.", "Its runs, timed or not, include those on the perfect crystal, and any on an element, but not those behind its hull of competing phases."]}}